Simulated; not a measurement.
{"formula": "Ni2PtS4", "space_group": "Imma", "property": "Bader charges", "method": {"name": "r²SCAN, with Bader's analysis of the density", "program": "our DFT code", "known_error": "In our tests on over 100 crystals, our DFT code's and VASP's mean charges of an element differed by 0.01 e in the median, and by about 0.3 e at most, in perchlorates, where our DFT code's match a calculation with all the electrons."}, "notes": ["Sites are numbered by element in the order of the structure's list, and are given only where an element's atoms differ by 0.05 e or more.", "A Bader charge is not an oxidation state: in a salt it's usually smaller, and in an alloy it also counts how the atoms share the space.", "Our own script averages the atoms' charges, and gives any maximum of the density on a bond between two like atoms of a non-metal or metalloid to those atoms.", "Electrons between the atoms, as in an electride, count as an atom's unless the density has a maximum there.", "The values leave out spin–orbit coupling.", "The remaining notes are on the crystal's structure and ground state.", "Without a U, r²SCAN can turn an insulating sulfide or selenide with moments into a metal, as r²SCAN did GaV₄S₈ in our tests, though most such metals had no gap in HSE06 either.", "r²SCAN can give a metal moments that are too large, or that the real one lacks, and can choose the wrong order."], "structure": {"cell": {"a": 6.76, "b": 6.909, "c": 9.694}, "sites": [["Ni", "4c", 0.25, 0.25, 0.25], ["Ni", "4e", 0, 0.25, 0.6295], ["Pt", "4a", 0, 0, 0], ["S", "8h", 0, 0.0185, 0.2464], ["S", "8i", 0.2419, 0.25, 0.009]], "relaxed_in": "r²SCAN", "starting_structure": "a calculated one from the Alexandria database"}, "values": {"mean_charges_e": {"Ni": 0.69, "Pt": 0.52, "S": -0.48}, "charges_of_unlike_sites_e": {"Ni1": 0.79, "Ni2": 0.59, "S1": -0.52, "S2": -0.43}, "mean_basin_volumes_Å3": {"Ni": 11.3, "Pt": 15.4, "S": 18.8}}, "ground_state": {"method": "r²SCAN", "program": "our DFT code", "energy_above_hull_meV_per_atom": 17, "magnetic_order": "ferrimagnetic"}, "run_times": {"this_property": ["Our DFT code, r²SCAN single point with Bader charges (14 atoms, 400 k-points, spin-polarised): 1.7 min on 16 vCPUs (AMD EPYC)."]}}